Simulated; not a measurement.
{"series": "Ions by the loss of CO from Ir(CO)ₙ, in the gas", "what_changes": "the number of CO ligands, n", "about": "These values are gathered from the members' own records, and the series may have further members that aren't given here. A pair of members is compared in the methods that have both. The methods disagree on it if two put it in opposite orders, each by more than any stated margin, and it's otherwise too close to tell if one is within that margin. Signs are counted likewise. A percentage is null where the mean size is within the margin. Agreement between methods doesn't show that they're right.", "quantities": [{"quantity": "the threshold at 0 K of dissociative ionisation, in eV", "methods_and_checks": ["A threshold is the least energy that an electron has to bring for the parts at rest, with no barrier or resonance calculated, and a negative one means that the step gives out energy. Single points in PySCF, in a triple-zeta basis with diffuse functions (quadruple zeta for CCSD(T)), on ωB97X-D3(BJ) structures, with a shared spin–orbit shift and, unless the value is vertical, zero-point energy. A member may never have been made. Each ion has the lowest form that any start reached. Other isomers weren't searched for, and may lie lower. The check that follows covers only the members that are marked as within it. On 16 measured thresholds of dissociative ionisation (of halomethanes, three hydrides and three carbonyls), ωB97M-V is off by a mean of 0.25 eV (2.1%), which passes the limit of 3% that was set beforehand, as do its trends."], "members": [{"member": "e⁻ + Ir(CO) → Ir⁺ + CO + 2 e⁻", "note": "The methods disagree on the spin of Ir⁺: the triplet is lower in ωB97M-V, by up to 0.13 eV. The relaxed Ir⁺ is taken as the quintet in every method. CCSD(T) is unsure, since its triples move it by 0.68 eV for this value.", "ωB97M-V": 11.35, "PBE0-D3(BJ)": 11.68, "r²SCAN-D4": 11.98, "B2GP-PLYP-D3(BJ)": 11.73, "CCSD(T)": 11.37}, {"member": "e⁻ + Ir(CO)2 → Ir(CO)⁺ + CO + 2 e⁻", "ωB97M-V": 10.38, "PBE0-D3(BJ)": 10.75, "r²SCAN-D4": 10.99, "B2GP-PLYP-D3(BJ)": 10.85, "CCSD(T)": 10.6}, {"member": "e⁻ + Ir(CO)3 → Ir(CO)2⁺ + CO + 2 e⁻", "note": "The triplet of Ir(CO)2⁺ lies too close to its singlet to be sure of its spin.", "ωB97M-V": 9.68, "PBE0-D3(BJ)": 10.08, "r²SCAN-D4": 10.33, "B2GP-PLYP-D3(BJ)": 10.04, "CCSD(T)": 9.76}, {"member": "e⁻ + Ir(CO)4 → Ir(CO)3⁺ + CO + 2 e⁻", "note": "ωB97M-V lies 0.32 eV outside the other functionals' range for this value, so the main value is unsure. In smaller compounds of transition metals where it did so, CCSD(T) usually lay towards the others.", "ωB97M-V": 8.86, "PBE0-D3(BJ)": 9.34, "r²SCAN-D4": 9.59, "B2GP-PLYP-D3(BJ)": 9.18}], "agreement": {"margin": 0.05, "all methods": {"on_each_member's_sign": {"agree": 4, "disagree": 0}, "on_each_pair's_order": {"agree": 6, "disagree": 0}}, "PBE0-D3(BJ) against ωB97M-V": {"on_each_member's_sign": {"agree": 4, "disagree": 0}, "on_each_pair's_order": {"agree": 6, "disagree": 0}, "mean_difference": 0.395, "mean_absolute_difference_as_percent_of_the_mean_size": 3.9, "mean_absolute_difference_in_changes_between_members_as_percent_of_their_mean_size": 5.9}, "r²SCAN-D4 against ωB97M-V": {"on_each_member's_sign": {"agree": 4, "disagree": 0}, "on_each_pair's_order": {"agree": 6, "disagree": 0}, "mean_difference": 0.655, "mean_absolute_difference_as_percent_of_the_mean_size": 6.5, "mean_absolute_difference_in_changes_between_members_as_percent_of_their_mean_size": 4.7}, "B2GP-PLYP-D3(BJ) against ωB97M-V": {"on_each_member's_sign": {"agree": 4, "disagree": 0}, "on_each_pair's_order": {"agree": 6, "disagree": 0}, "mean_difference": 0.382, "mean_absolute_difference_as_percent_of_the_mean_size": 3.8, "mean_absolute_difference_in_changes_between_members_as_percent_of_their_mean_size": 5.8}, "CCSD(T) against ωB97M-V": {"on_each_member's_sign": {"agree": 3, "disagree": 0}, "on_each_pair's_order": {"agree": 3, "disagree": 0}, "mean_difference": 0.107, "mean_absolute_difference_as_percent_of_the_mean_size": 1.0, "mean_absolute_difference_in_changes_between_members_as_percent_of_their_mean_size": 12.0}}}, {"quantity": "the threshold at 0 K of dissociative attachment, with the electron on what remains, in eV", "methods_and_checks": ["A threshold is the least energy that an electron has to bring for the parts at rest, with no barrier or resonance calculated, and a negative one means that the step gives out energy. Single points in PySCF, in a triple-zeta basis with diffuse functions (quadruple zeta for CCSD(T)), on ωB97X-D3(BJ) structures, with a shared spin–orbit shift and, unless the value is vertical, zero-point energy. A member may never have been made. Each ion has the lowest form that any start reached. Other isomers weren't searched for, and may lie lower. Thresholds of attachment aren't checked against measurements."], "members": [{"member": "e⁻ + Ir(CO) → Ir⁻ + CO", "ωB97M-V": 1.09, "PBE0-D3(BJ)": 1.41, "r²SCAN-D4": 1.55, "B2GP-PLYP-D3(BJ)": 1.42, "CCSD(T)": 1.05}, {"member": "e⁻ + Ir(CO)2 → Ir(CO)⁻ + CO", "note": "ωB97M-V is 0.59 eV from CCSD(T) for this value, so the main value is unsure. The spin–orbit shift, which is only rough for a transition metal's ions, is 0.36 eV for this value.", "ωB97M-V": 1.07, "PBE0-D3(BJ)": 1.0, "r²SCAN-D4": 0.98, "B2GP-PLYP-D3(BJ)": 0.61, "CCSD(T)": 0.48}, {"member": "e⁻ + Ir(CO)3 → Ir(CO)2⁻ + CO", "note": "ωB97M-V is 0.40 eV from CCSD(T) for this value, so the main value is unsure.", "ωB97M-V": -0.42, "PBE0-D3(BJ)": -0.41, "r²SCAN-D4": -0.44, "B2GP-PLYP-D3(BJ)": -0.85, "CCSD(T)": -0.83}, {"member": "e⁻ + Ir(CO)4 → Ir(CO)3⁻ + CO", "ωB97M-V": -1.11, "PBE0-D3(BJ)": -1.01, "r²SCAN-D4": -1.08, "B2GP-PLYP-D3(BJ)": -1.35}], "agreement": {"margin": 0.05, "all methods": {"on_each_member's_sign": {"agree": 4, "disagree": 0}, "on_each_pair's_order": {"agree": 5, "disagree": 0, "too_close_to_tell": 1}}, "PBE0-D3(BJ) against ωB97M-V": {"on_each_member's_sign": {"agree": 4, "disagree": 0}, "on_each_pair's_order": {"agree": 5, "disagree": 0, "too_close_to_tell": 1}, "mean_difference": 0.09, "mean_absolute_difference_as_percent_of_the_mean_size": 13.6, "mean_absolute_difference_in_changes_between_members_as_percent_of_their_mean_size": 15.6}, "r²SCAN-D4 against ωB97M-V": {"on_each_member's_sign": {"agree": 4, "disagree": 0}, "on_each_pair's_order": {"agree": 5, "disagree": 0, "too_close_to_tell": 1}, "mean_difference": 0.095, "mean_absolute_difference_as_percent_of_the_mean_size": 16.3, "mean_absolute_difference_in_changes_between_members_as_percent_of_their_mean_size": 21.0}, "B2GP-PLYP-D3(BJ) against ωB97M-V": {"on_each_member's_sign": {"agree": 4, "disagree": 0}, "on_each_pair's_order": {"agree": 5, "disagree": 0, "too_close_to_tell": 1}, "mean_difference": -0.2, "mean_absolute_difference_as_percent_of_the_mean_size": 39.6, "mean_absolute_difference_in_changes_between_members_as_percent_of_their_mean_size": 31.6}, "CCSD(T) against ωB97M-V": {"on_each_member's_sign": {"agree": 3, "disagree": 0}, "on_each_pair's_order": {"agree": 2, "disagree": 0, "too_close_to_tell": 1}, "mean_difference": -0.347, "mean_absolute_difference_as_percent_of_the_mean_size": 40.3, "mean_absolute_difference_in_changes_between_members_as_percent_of_their_mean_size": 36.4}}}]}